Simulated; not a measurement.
{"formula": "CuP3O9", "space_group": "Cc", "property": "surface energy and band edges", "of": {"face": "(1 1 0)", "terminations": ["half a plane of O, with 2 O at 0.39 Å and P at 0.59 Å beneath it as cut", "half a plane of O, with O at 0.46 Å beneath it as cut"]}, "method": {"name": "r²SCAN on a slab, with HSE06 for the band edges that are marked so", "program": "dft"}, "notes": ["The cut leaves half of one plane on each side, and a face that ends in a whole plane can have very different values.", "The cut breaks 5.3 Cu–O (1.94 to 1.97 Å) and 3.6 P–O (1.58 to 1.59 Å) bonds per nm², for the two new faces together.", "The slab's two sides differ, so its energy and stress are their means, and any pair of numbers is in the order of the terminations.", "The slab is bare and stoichiometric. A learned potential (PET-OMat) chose its cut and starting positions, from which r²SCAN relaxed it, with its middle held.", "The remaining notes are on the crystal's structure and ground state.", "r²SCAN can choose the wrong magnetic order, or give one to a crystal that really has none."], "caution": "Some of these results are doubtful; see the notes after them.", "structure": {"cell": {"a": 12.91, "b": 6.388, "c": 9.269, "beta": 126.81}, "sites": [["Cu", "4a", 0, 0.2398, 0], ["P", "4a", 0.1345, 0.1022, 0.8203], ["P", "4a", 0.2435, 0.4534, 0.7368], ["P", "4a", 0.3646, 0.086, 0.6791], ["O", "4a", 0.0211, 0.1115, 0.8257], ["O", "4a", 0.1211, 0.038, 0.1813], ["O", "4a", 0.1546, 0.4017, 0.0852], ["O", "4a", 0.1629, 0.3303, 0.7866], ["O", "4a", 0.2659, 0.0539, 0.01], ["O", "4a", 0.2802, 0.2855, 0.6477], ["O", "4a", 0.3584, 0.4602, 0.4103], ["O", "4a", 0.3975, 0.0235, 0.3444], ["O", "4a", 0.4754, 0.1461, 0.6769]], "relaxed_in": "r²SCAN", "starting_structure": "a calculated one from the Alexandria database", "slab": {"atoms": 78, "thickness_A": 16.3, "surface_cell": {"a": 7.2, "b": 8.13, "gamma": 105.9}}}, "values": {"mean_surface_energy_J_per_m2": null, "ionisation_energy_eV": null, "electron_affinity_eV": null}, "ground_state": {"method": "r²SCAN", "program": "dft", "energy_above_hull_meV_per_atom": 20, "magnetic_order": "ferromagnetic", "kind_of_order_is_decided_in_this_method": false}, "notes_on_the_results": {"notes": ["The slab, or the cell that it's set against, may not have kept the crystal's state of spins and orbitals, since the slab has under a quarter of that cell's gap. So its figures are unreliable, and none is given as a value.", "The remaining notes are on the crystal's structure and ground state.", "The magnetic order is undecided, since the lowest states are too close to rank with confidence.", "The gap depends on the order: in r²SCAN and on the same k-points, another state, with opposed spins and no net moment, has a gap that is 0.15 eV wider.", "Without a U, the gap in r²SCAN of a compound with moments on an open d shell can be several times too narrow."], "on_the_method": {"known_error": "None applies, since it gives no value."}}, "run_times": {"this_property": ["The learned potential PET-OMat, first guess at the structure, which DFT may not use (26 atoms): 10 s on 4 vCPUs (Intel Xeon).", "The learned potential PET-OMat, screening and relaxations of candidate slabs, 5 runs: from 2.0 min (at most 96 atoms, 1 face) to 8.7 min (at most 200 atoms, 6 faces) on 16 vCPUs (AMD EPYC), summing to 22 min.", "r²SCAN single point, 35 runs (spin-polarised): from 13 s (26 atoms, 45 k-points) to 22 min (130 atoms, 40 k-points, cell with vacuum) on 16 vCPUs, summing to 2.9 h.", "r²SCAN relaxation in a fixed cell, 15 runs (spin-polarised, cell with vacuum): from 66 s (52 atoms, 6 k-points, 8 steps) to 27 min (130 atoms, 20 k-points, 9 steps) on 16 vCPUs, summing to 90 min.", "HSE06 single point with band energies (26 atoms, 30 k-points, bands at 5 k-points, spin-polarised): 81 s on 16 vCPUs (AMD EPYC).", "r²SCAN single point with band energies, 3 runs (spin-polarised): from 9 s (26 atoms, 30 k-points, bands at 1 k-point) to 42 min (130 atoms, 40 k-points, bands at 17 k-points, cell with vacuum) on 16 vCPUs, summing to 61 min.", "HSE06 single point, 5 runs (spin-polarised, cell with vacuum): from 5.1 min (52 atoms, 9 k-points) to 11 min (78 atoms, 6 k-points) on 16 vCPUs, summing to 35 min.", "Together these used 103 vCPU-hours.", "These runs were for 6 cuts of its faces together."]}}